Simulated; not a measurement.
{"formula": "TmPt2", "space_group": "Fd-3m", "property": "relaxed structure and ground state", "method": {"name": "AM05", "program": "VASP 6.6.1", "in_general": "The crystal is relaxed with density functional theory in VASP, a plane-wave PAW code, using AM05, a GGA functional, with spin. DFT starts from a learned potential's guess (PET-MAD or PET-OMat) where that lies near the starting structure, and from the starting structure too where the guess goes far. A few collinear magnetic orders are tried wherever a moment survives, and the relaxation keeps the starting symmetry unless such an order lowers it. All this is at 0 K, for perfectly ordered crystals, without zero-point energy, spin–orbit coupling, a Hubbard U or long-range dispersion forces. VASP gives the energies, forces and stresses, and our own optimiser moves the atoms and the cell, with the stress corrected for the finite cutoff.", "caveats": ["Holding 4f in the core can leave false steps in formation energy against La and Lu, which keep it in the valence. We haven't measured them in AM05. A frozen 4f shell overstates the lanthanides' contraction. In our r²SCAN tests against measured cells, insulators' volumes were typically 2% too large with Pr or Nd and 1 to 2% too small with Dy to Tm, against 0.5% too large with Y, La or Lu.", "Our PAW files hold the 4f electrons of Tm in the core, as those of a trivalent ion, so its 4f moments and levels are left out unless a method treats that shell by name."]}, "notes": ["Tm is calculated as trivalent, with its 4f electrons held in the core, so their moment and levels are left out.", "Holding 4f in the core can leave false steps in formation energy against La and Lu, which keep it in the valence. We haven't measured them in AM05. A frozen 4f shell overstates the lanthanides' contraction. In our r²SCAN tests against measured cells, insulators' volumes were typically 2% too large with Pr or Nd and 1 to 2% too small with Dy to Tm, against 0.5% too large with Y, La or Lu."], "values": {"volume_Å3_per_atom": 17.79, "density_g_per_cm3": 17.39, "formation_energy_eV_per_atom": -1.105, "band_gap_eV": 0.0, "magnetic_order_without_4f_moments": "none"}, "structure": {"origin_choice": 2, "cell": {"a": 7.53}, "sites": [["Tm", "8a", 0.125, 0.125, 0.125], ["Pt", "16d", 0.5, 0.5, 0.5]], "relaxed_in": "AM05", "starting_structure": "a measured one from the Crystallography Open Database", "before_relaxation": {"space_group": "Fd-3m", "origin_choice": 2, "cell": {"a": 7.556}, "sites": [["Tm", "8a", 0.125, 0.125, 0.125], ["Pt", "16d", 0.5, 0.5, 0.5]]}}, "measured": ["Measured at an unlisted temperature: a = 7.556 Å (Moriarty et al., Acta Crystallographica 21, 840, 1966; COD 2310232). The relaxed volume is 1.0% smaller."], "notes_on_the_results": {"notes": ["Relaxed TmPt₂: space group Fd-3m, 6 atoms in the primitive cell, 17.79 Å³ per atom, 17.39 g/cm³", "Neighbours: Tm has 12 Pt at 3.12 Å and 4 Tm at 3.26 Å. Pt has 6 Pt at 2.66 Å and 6 Tm at 3.12 Å [icosahedron].", "Formation energy: −1.105 eV per atom, from hcp Tm (space group P6_3/mmc) and fcc Pt (space group Fm-3m).", "Magnetism: no moments. No lower state came from starting with parallel spins. Tm's 4f moment is left out, since its 4f electrons are held in the core.", "Band gap (AM05): none, so it is a metal. The density of states at the Fermi level, averaged over about 0.1 eV, is 0.60 per eV per atom."]}, "run_times": {"this_calculation": ["VASP, AM05 single point, 4 runs (6 atoms): from 20 s (4×4×4 k-mesh, spin-polarised, light settings) to 55 s (6×6×6 k-mesh, spin-polarised, light settings) on 16 vCPUs (AMD EPYC), summing to 2.1 min.", "The learned potential PET-OMat, finite-difference Hessian to precondition DFT's relaxation (6 atoms): 11 s on 4 vCPUs (AMD EPYC).", "VASP, AM05 relaxation (6 atoms, 6×6×6 k-mesh, 3 steps): 49 s on 16 vCPUs (AMD EPYC).", "VASP, AM05 single point with band energies (6 atoms, 432 k-points, bands at 45 k-points): 38 s on 16 vCPUs (Intel Xeon).", "Together these used 58 vCPU-minutes."]}}